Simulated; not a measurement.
{"formula": "Y3Ru2Tl", "space_group": "P4/mmm", "property": "orbital make-up of the electronic states", "method": {"name": "r²SCAN, with Löwdin's projections of the states", "program": "our DFT code", "known_error": "In our tests on 61 crystals, our DFT code and VASP agreed within 0.05 eV on a centre and 1 point on a share nine times in ten, but another choice of orbitals often changes a share by 10 to 60% of itself, and typically moves a centre by 0.1 eV, or by 0.3 for an early metal's d and 0.7 for a metal's p."}, "notes": ["Our DFT code projects the states on free atoms' orbitals, made orthogonal by Löwdin's method, and our own script averages over energy, so counts and shares are approximate.", "A shell's centre is the mean energy of the middle 80% of its filled states, over all its element's atoms, and its marks are the means around their 10% and 90% points. Its count includes its share of the bonds, so a formally empty shell has one too.", "Energies are from the Fermi level, and states are counted down to −12 eV, or −17 for Y 4d, Tl 6s and Tl 6p. A shell may have gaps between its marks, so its centre is a mean and needn't be a level. Weight in a distant band can pull a mark far out, and the centre too.", "Densities of states are of both spins, and are converged to about 5%, except beside narrow peaks and in dips. Those at the Fermi level are averaged over about 0.1 eV, so beside a steep edge they take in its tail.", "The rest of the states lies in shells that aren't named, such as most elements' outer s, or in no orbital, as between the atoms. Most metals' empty p shells aren't projected on, so their neighbours' counts and shares take in part of that weight.", "The d shell of Y is wide enough to take in part of the neighbours' states, so its weight in the filled states and at the Fermi level can be too high.", "These states are calculated without spin–orbit coupling, which would split Tl 6p."], "structure": {"cell": {"a": 3.459, "c": 11.109}, "sites": [["Y", "1a", 0, 0, 0], ["Y", "2g", 0, 0, 0.2973], ["Ru", "2h", 0.5, 0.5, 0.1557], ["Tl", "1d", 0.5, 0.5, 0.5]], "relaxed_in": "r²SCAN", "starting_structure": "a calculated one from the Alexandria database"}, "values": {"filled_shells": {"Y 4d": {"electrons_per_atom": 2.0, "centre_eV": -1.87, "lower_mark_eV": -3.8, "upper_mark_eV": -0.5}, "Ru 4d": {"electrons_per_atom": 7.5, "centre_eV": -1.64, "lower_mark_eV": -2.7, "upper_mark_eV": -0.8}, "Tl 6s": {"electrons_per_atom": 1.3, "centre_eV": -6.83, "lower_mark_eV": -8.4, "upper_mark_eV": -3.6}, "Tl 6p": {"electrons_per_atom": 2.1, "centre_eV": -1.99, "lower_mark_eV": -5.9, "upper_mark_eV": -0.4}}, "states_at_the_fermi_level_per_eV_per_atom": 0.51, "mean_states_per_eV_per_atom_in_ranges_from_the_fermi_level": {"−1.5 to 0 eV": 1.16, "−0.3 to 0 eV": 0.58, "0 to 0.3 eV": 0.44, "0 to 1.5 eV": 0.53}, "shares_at_the_fermi_level_percent": {"Y 4d": 38, "Ru 4d": 30, "Tl 6p": 15, "Tl 6s": 1, "the rest": 16}, "states_at_the_fermi_level_per_eV_per_atom_of_its_element": {"Y 4d": 0.39, "Ru 4d": 0.46, "Tl 6s": 0.033, "Tl 6p": 0.46}}, "ground_state": {"method": "r²SCAN", "program": "our DFT code", "energy_above_hull_meV_per_atom": 3, "magnetic_order": "none"}, "notes_on_the_results": {"notes": ["Within 1.5 eV of the Fermi level the density of states, per eV and atom and averaged over about 0.1 eV, is highest (1.91) at −1.30 eV. It stays above half of that from −2.93 to −0.73 eV, which reaches beyond those 1.5 eV. Within 1.5 eV of the Fermi level it is lowest (0.33) at +0.85 eV."]}, "run_times": {"this_property": ["Our DFT code, r²SCAN single point with density of states (6 atoms, 400 k-points, 2,166-point k-mesh for the density of states): 53 s on 4 vCPUs (Intel Xeon)."]}}